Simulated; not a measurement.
{"material": "amorphous C₄₀Si₃₆N₂₄ at 2.122 g/cm³", "family": "covalent amorphous films", "design": {"base": "C", "second": "N", "second_percent": 24, "third": "Si", "third_percent": 36, "fourth": null, "fourth_percent": 0, "packing": 73}, "nominal_atomic_percent": {"C": 40.0, "N": 24.0, "Si": 36.0}, "method": "One cell of this glass, which learned potentials quenched from the melt and DFT then relaxed. One cell's values scatter about the glass's. Springs hindered gas molecules from forming while it was hot, and where there is Si they also hinder any O from bonding to C or H. The density is an input. So fast a quench leaves far more dangling bonds than a real film has, and the composition may really crystallise or unmix. VASP then calculated the cells in r²SCAN+rVV10 at one k-point, without spin. A cell counts as relaxed if no force is over 0.15 eV/Å. A learned potential proposes how the ions follow a strain or a field, and directions in which it slides are pinned. That can leave one cell's modulus a fifth too high. The moduli are Voigt's averages, an upper bound. Neighbours are counted within 0.4 Å of the sum of their covalent radii but not across four-membered rings, and their means are over the atoms other than hydrogen. The mean bond length averages each kind of bond's median, and leaves out bonds to hydrogen. The formation energy is from the elements' crystals and molecules, whose runs had their own cutoff and k-meshes, with no correction. The electrons' responses are plain r²SCAN's. The spectrum is of independent electrons on a finer mesh, with the empty bands raised by HSE06's shift. The index is at 633 nm, from ε∞ in a finite field, with that spectrum's dispersion. A defect's absorption can pull a cell's index below √ε∞.", "check_against_measurements": {"summary": "Against measurements on deposited films, at their measured densities, this method's mean error, and its root-mean-square error in a change, were: Young's modulus 15% high and 31% (9 cases, and 4 with no value); index 31% high and 76% (10 cases, and 7 with no value); dielectric constant κ 4% low and 23% (13 cases, and 1 with no value). Over amorphous materials of all sorts, they were 1% high and 2% for 50 bond lengths, and 1% high and 13% for 53 coordination numbers. The index did no better than predicting no change. No formation energy or thermal conductivity was compared.", "properties": {"Young's modulus": {"bar": "missed, with an error in a change of 31%, against a bar of 22% and 143% for predicting no change", "least_change_taken_as_resolved": "37%"}, "dielectric constant κ": {"bar": "missed, with an error in a change of 23%, against a bar of 15% and 40% for predicting no change", "least_change_taken_as_resolved": "27%"}, "mean bond length": {"bar": "missed, with an error in a change of 2.7% among films, against a bar of 2% and 22% for predicting no change", "least_change_taken_as_resolved": "4%"}, "mean coordination number": {"bar": "missed, with an error in a change of 13% (15% among films), against a bar of 10% and 69% for predicting no change", "least_change_taken_as_resolved": "17%"}}, "failed": {"refractive index": "an error in a change of 76%, against a bar of 3.5% and 18% for predicting no change"}}, "atoms_in_the_cell": {"C": 40, "N": 24, "Si": 36}, "density_g_per_cm3": 2.122, "youngs_modulus_gpa": 121.613, "mean_coordination": 3.16, "mean_bond_length_angstrom": 1.749, "formation_energy_ev_per_atom": 0.069, "pressure_gpa": -2.904, "bulk_modulus_gpa": 79.718, "shear_modulus_gpa": 48.811, "electronic_dielectric_constant": 6.764, "hse06_gap_between_levels_at_gamma_ev": 0.902, "failures": [], "structure_from_the_learned_potential": {"cubic_cell_side_angstrom": 11.267, "positions_angstrom": {"C": [[9.935, 4.979, 7.136], [9.434, 5.971, 6.306], [2.385, 5.808, 3.491], [4.817, 1.414, 0.818], [7.965, 7.955, 3.235], [7.736, 8.081, 0.197], [5.456, 0.324, 3.509], [6.731, 8.308, 3.452], [0.959, 1.127, 7.689], [10.264, 6.316, 0.983], [9.634, 5.939, 1.992], [1.061, 5.573, 3.729], [6.929, 9.095, 0.422], [3.582, 6.273, 7.557], [10.287, 0.067, 3.797], [0.627, 1.839, 8.681], [3.006, 7.017, 3.85], [0.145, 2.621, 9.617], [6.211, 10.204, 0.394], [11.194, 4.286, 7.06], [5.463, 8.541, 3.48], [9.616, 0.886, 3.198], [3.372, 7.153, 6.723], [4.327, 10.944, 8.263], [8.674, 8.326, 6.311], [3.254, 10.641, 7.544], [7.845, 9.751, 9.022], [4.922, 2.521, 0.306], [9.779, 6.191, 4.924], [7.059, 3.781, 10.088], [10.918, 8.575, 4.115], [0.951, 3.597, 4.819], [3.347, 8.744, 1.641], [0.374, 4.254, 3.516], [8.035, 4.346, 9.546], [1.055, 9.832, 0.314], [5.805, 2.174, 5.517], [8.534, 6.953, 8.462], [8.766, 7.155, 7.059], [3.501, 10.093, 2.199]], "N": [[3.026, 8.905, 9.958], [4.186, 5.104, 10.287], [3.008, 1.651, 5.641], [10.271, 0.068, 10.283], [10.764, 5.468, 9.718], [0.641, 9.776, 8.539], [7.018, 10.66, 6.112], [4.065, 3.452, 7.731], [10.334, 8.29, 10.266], [9.543, 11.038, 7.509], [3.85, 3.303, 3.542], [4.661, 5.813, 2.075], [8.746, 3.594, 3.291], [2.288, 4.141, 1.154], [7.651, 0.951, 9.829], [1.765, 1.692, 2.832], [1.623, 6.773, 11.175], [5.244, 11.181, 8.978], [10.807, 2.526, 1.198], [2.028, 4.654, 9.374], [7.894, 2.376, 1.277], [0.991, 10.856, 1.056], [0.554, 3.833, 6.008], [0.895, 10.697, 5.859]], "Si": [[2.439, 2.481, 4.25], [9.311, 5.414, 8.801], [5.117, 11.089, 1.675], [5.341, 2.315, 3.752], [11.229, 10.883, 7.326], [2.345, 8.393, 0.132], [2.501, 5.174, 10.945], [5.454, 4.173, 10.955], [7.112, 3.382, 2.541], [0.344, 7.04, 4.665], [11.172, 6.8, 10.73], [0.471, 4.275, 8.928], [9.251, 7.997, 4.569], [2.325, 9.555, 8.662], [8.105, 2.25, 10.842], [9.829, 4.884, 3.588], [3.579, 4.757, 8.624], [11.144, 9.826, 10.132], [2.157, 0.461, 6.516], [8.149, 9.92, 7.079], [6.268, 5.309, 1.54], [9.364, 2.35, 2.21], [10.416, 1.808, 10.872], [4.248, 7.435, 2.631], [4.385, 9.994, 3.893], [1.84, 11.178, 2.54], [1.006, 3.102, 1.971], [2.729, 8.079, 5.289], [8.002, 6.985, 1.671], [0.375, 10.209, 4.268], [8.952, 11.234, 9.165], [3.407, 4.653, 2.496], [4.383, 2.52, 6.468], [8.566, 8.217, 9.754], [6.347, 0.51, 5.189], [6.614, 10.829, 9.927]]}}, "structure_relaxed_by_dft": {"cubic_cell_side_angstrom": 11.267, "positions_angstrom": {"C": [[9.955, 4.947, 7.104], [9.327, 5.913, 6.228], [2.435, 5.802, 3.558], [4.829, 1.447, 0.815], [8.038, 8.075, 3.16], [7.63, 8.046, 0.118], [5.454, 0.346, 3.5], [6.791, 8.399, 3.369], [0.977, 1.106, 7.716], [10.24, 6.366, 1.016], [9.621, 5.929, 2.006], [1.107, 5.654, 3.871], [6.862, 9.093, 0.359], [3.59, 6.316, 7.546], [10.215, 0.031, 3.799], [0.685, 1.81, 8.726], [3.178, 6.966, 3.875], [0.205, 2.584, 9.664], [6.198, 10.231, 0.403], [11.19, 4.299, 7.101], [5.515, 8.572, 3.424], [9.551, 0.8, 3.123], [3.463, 7.223, 6.72], [4.31, 10.893, 8.286], [8.659, 8.306, 6.29], [3.259, 10.565, 7.543], [7.817, 9.756, 8.976], [4.939, 2.561, 0.308], [9.413, 6.067, 4.877], [7.064, 3.775, 10.064], [10.906, 8.546, 4.234], [0.959, 3.617, 4.874], [3.346, 8.683, 1.681], [0.376, 4.345, 3.611], [8.05, 4.29, 9.472], [0.982, 9.822, 0.309], [5.825, 2.172, 5.524], [8.539, 6.923, 8.426], [8.757, 7.126, 7.02], [3.471, 10.102, 2.218]], "N": [[2.946, 8.903, 10.011], [4.168, 5.098, 10.276], [3.035, 1.649, 5.665], [10.227, 0.051, 10.243], [10.729, 5.441, 9.76], [0.598, 9.773, 8.506], [6.976, 10.627, 6.098], [4.096, 3.499, 7.723], [10.274, 8.273, 10.247], [9.515, 11.026, 7.464], [3.837, 3.284, 3.558], [4.692, 5.764, 2.051], [8.749, 3.519, 3.277], [2.283, 4.148, 1.167], [7.636, 0.963, 9.792], [1.73, 1.683, 2.861], [1.566, 6.765, 11.208], [5.158, 11.173, 9.075], [10.797, 2.553, 1.225], [2.004, 4.696, 9.362], [7.895, 2.37, 1.241], [0.932, 10.906, 1.012], [0.758, 3.771, 6.135], [0.91, 10.734, 5.836]], "Si": [[2.417, 2.472, 4.273], [9.322, 5.391, 8.78], [5.072, 11.091, 1.647], [5.329, 2.296, 3.751], [11.203, 10.908, 7.301], [2.274, 8.403, 0.201], [2.481, 5.183, 10.95], [5.466, 4.208, 10.936], [7.116, 3.348, 2.522], [0.819, 7.356, 4.66], [11.135, 6.803, 10.724], [0.45, 4.25, 8.951], [9.228, 7.904, 4.567], [2.279, 9.556, 8.702], [8.131, 2.248, 10.812], [9.779, 4.84, 3.594], [3.554, 4.791, 8.61], [11.106, 9.814, 10.11], [2.196, 0.444, 6.547], [8.13, 9.898, 7.041], [6.313, 5.299, 1.538], [9.357, 2.303, 2.189], [10.469, 1.753, 10.898], [4.329, 7.408, 2.602], [4.399, 9.989, 3.863], [1.781, 11.156, 2.515], [1.002, 3.121, 2.006], [2.97, 8.198, 5.246], [7.988, 7.057, 1.634], [0.336, 10.231, 4.278], [8.926, 11.234, 9.111], [3.414, 4.629, 2.505], [4.4, 2.552, 6.464], [8.519, 8.214, 9.702], [6.348, 0.511, 5.19], [6.61, 10.831, 9.905]]}}, "run_times": ["melt and quenches on learned NEPs in LAMMPS, and an anneal on PET-MAD-S 1.6, 6 runs (100 atoms): 2,132 to 2,225 s each on 4 vCPUs (Intel Xeon).", "r²SCAN+rVV10 relaxation in VASP, 6 runs (100 atoms): 353 to 634 s each on 16 vCPUs (AMD EPYC, Intel Xeon).", "r²SCAN response to a field in VASP, with no result, 2 runs: 62 to 67 s each on 16 vCPUs (AMD EPYC, Intel Xeon).", "r²SCAN+rVV10 elastic constants in VASP, 6 runs (100 atoms): 565 to 1,620 s each on 16 vCPUs (AMD EPYC, Intel Xeon).", "HSE06 levels in VASP, 4 runs (100 atoms): 88 to 743 s each on 16 vCPUs (AMD EPYC, Intel Xeon).", "r²SCAN optical spectrum in VASP, 4 runs (100 atoms): 388 to 779 s each on 16 vCPUs (AMD EPYC, Intel Xeon).", "r²SCAN response to a field in VASP, 2 runs (100 atoms): 1,414 to 2,354 s each on 16 vCPUs (AMD EPYC, Intel Xeon).", "r²SCAN response to a field in VASP (again, by damped steps, as the Born charges had missed their sum rule), 2 runs (100 atoms): 3,160 to 9,554 s each on 16 vCPUs (AMD EPYC, Intel Xeon).", "r²SCAN+rVV10 force constants in VASP, 2 runs (100 atoms): 374 to 510 s each on 16 vCPUs (AMD EPYC, Intel Xeon)."]}